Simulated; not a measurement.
{"step": "RhCl(CO)2* → Rh(CO)2* + Cl*", "covered_by": "CH3*, 6 in the cell, or 6.0 a nm²", "face": "Rh(111)", "about": "Part of a network of reactions for the thermal atomic layer deposition of Rh on itself. The slab was cut from the crystal at rev-vdW-DF2's lattice (a = 3.811 Å), and is 6.6 Å thick, with its lowest 50% of atoms held. In rev-vdW-DF2's tests of this slab with Cl, CO and an adatom, a finer k-mesh than the energies' moved an energy of adsorption by up to 0.01 eV (0.6%), a wider cell (where the site was the same) by 0.04 eV (2.1%), and more held layers by 0.06 eV (3.0%), where the percentages are of those energies' mean size. The clean slab has no moment in rev-vdW-DF2, but r²SCAN+rVV10 has a magnetic state that is 3 meV an atom lower, which isn't used.", "method": "Plane-wave PAW DFT in our DFT code. rev-vdW-DF2 made the structures and vibrations, from starts that learned potentials proposed, and r²SCAN+rVV10, optB88-vdW and RPBE are single points on those structures. optB88-vdW is close kin to rev-vdW-DF2, so their agreement shows little. RPBE has no dispersion, so it binds large fragments too weakly, to the slab and to each other. A star marks what is adsorbed. Energies are electronic, with no zero-point energy unless they say so. PET-MAD ran with D3 dispersion. The slab is Rh64, with its lowest 32 atoms held, in a cell of 1.01 nm² by 25 Å, with a dipole correction. Its k-mesh is 2×2 shifted for structures and 3×3 shifted for energies, which are extrapolated from a Gaussian smearing of 0.2 eV. Each energy had a search for lower electronic states. rev-vdW-DF2's also tested for a magnet, and the other methods have spin only where it found one. In a bond or a structure the slab's atoms are marked (s) and the layer's (l), and z is from the slab's highest atom under the layer alone. Atoms count as bonded within 1.22 times the sum of their covalent radii plus 0.1 Å, and hollows of different stacking aren't told apart. Wavenumbers are with the slab held still, so by the reduced mass the stretch of a bond to one of its atoms is too low, by up to about half where that atom is much the lighter. The layer is held still too, so the stretch of a heavy atom's bond to one of its light atoms can be several times too low. The layer's copies are spectators, and whatever the equation names is added to them. Every structure has that same count, which stay whole on the slab but are arranged anew, and its energy is taken against the layer alone, as its own search arranged it, which needn't be the lowest way. What is added can squeeze the spectators into the rest of a small cell, which can cost more than on a wide face at this coverage. Only a metal atom that is added, bare or in a complex, may bond to spectators, and not if one of its ligands is their like. Any other bond to one counts as another species, and so as another step. Whether such a layer would form, or last at a process's temperature, isn't tested here. Each reactant and product is at its lowest found, in a cell of its own with the whole layer. But RhCl(CO)2* was sought by landing the free molecule, so a lower form may lie behind a barrier. A path may pass through such a form, and the values still count from the given one.", "the_layer_alone_in_rev-vdW-DF2": {"copies_by_their_bonds": {"C to 1 Rh": 3, "C to 3 Rh": 3}}, "search": "The learned potential PET-MAD began 18 scans and 40 guesses with the bonds half made, tried tops in 64 further arrangements of the spectators, and refined the lowest. DFT tried 2 of its lowest paths, and a lower one may exist. Moves between sites, of the spectators too, are taken to be faster than the step.", "known_errors": ["Against 15 barriers of small molecules on Ru, Rh, Ir and NiAl, derived from measurements (three are those of functionals that match molecular beams, one of them RPBE), the mean absolute error was 0.41 eV (46% of the mean size) in rev-vdW-DF2, 0.50 (55%) in r²SCAN+rVV10, 0.35 (39%) in optB88-vdW and 0.16 (18%) in RPBE. On average rev-vdW-DF2 put the 7 from the gas 0.56 eV (77%) too low, the 5 splittings on the surface 0.29 eV (31%) too low and the 3 recombinations 0.28 eV (22%) too high. In rev-vdW-DF2, 29 differences between them of over 0.2 eV (0.87 on average) were 58% off, and 86% had the right sign. So rev-vdW-DF2 missed our pass mark (0.2 eV and 25%, with differences under 50% off and 85% right in sign). RPBE met it. Trends between faces are barely tested. No measured case had a halogen, a precursor or a large ligand, or was on Mo or a silicide.", "In all 26 whole reactions that were checked against tabulated enthalpies (of metal halides, carbonyls and RuO₄), all four methods put the way from the gaseous precursor to the film too far uphill, by a mean 1.6 to 1.9 eV a molecule (47% to 57% of the mean size). Their spread doesn't show this error, and how it's shared among the steps is unknown.", "That check is of clean faces. Among spectators only two values were checked, water's binding among O on Ru and CO's barrier to burning among O on Rh (with 0.44 of a layer, against the measured 0.5), and the mean absolute error was 0.18 eV (20% of the mean size) in rev-vdW-DF2, 0.33 (37%) in r²SCAN+rVV10, 0.18 (21%) in optB88-vdW and 0.27 (30%) in RPBE. These are too few for a pass.", "A lower arrangement may exist. A fragment that is no step's reactant has seldom had such a start.", "Of 161 random states and tops on covered faces, a search twice as long from another seed found one lower by over 0.1 eV for 29 (18%), by 1.12 eV at most, and only a higher one for 25. It found one for 1 of the 2 that had none.", "In 14 random cases with no spin in the narrower cells, VASP's r²SCAN+rVV10 gave the saddles' heights over their two ends within 0.008 eV of this program's on average (1.0% of their mean size), and 0.04 eV at worst."], "outcome": "The top is a saddle that was converged on DFT's forces, with a negative curvature along its mode. DFT relaxations from its two sides gave the structures before and after it. Those could stop at 0.05 eV/Å, so either may be a shelf and no true minimum.", "top_above_the_reactants_eV": {"covered": {"rev-vdW-DF2": 0.53, "r²SCAN+rVV10": 0.62, "optB88-vdW": 0.37, "RPBE": 0.34, "range": "0.28 eV, 60% of their mean size (0.25 eV without RPBE)"}, "clean": {"rev-vdW-DF2": 0.23, "r²SCAN+rVV10": 0.25, "optB88-vdW": 0.24, "RPBE": 0.19}}, "top_above_the_free_molecule_eV": {"covered": {"rev-vdW-DF2": -2.59, "r²SCAN+rVV10": -2.96, "optB88-vdW": -2.76, "RPBE": -0.65, "range": "2.31 eV, 103% of their mean size (0.37 eV without RPBE)", "signs": "agree"}, "clean": {"rev-vdW-DF2": -3.34, "r²SCAN+rVV10": -3.88, "optB88-vdW": -3.3, "RPBE": -1.73}}, "rise_of_the_top_from_the_clean_face_eV": {"rev-vdW-DF2": 0.75, "r²SCAN+rVV10": 0.92, "optB88-vdW": 0.54, "RPBE": 1.07, "range": "0.53 eV, 65% of their mean size (0.38 eV without RPBE)", "signs": "agree"}, "rates": {"about": "By transition-state theory, at kT/h over the highest in free energy of the top and the two sides, with no tunnelling, diffusion or count of equivalent paths. Where two fragments meet, a constant is per site, and is to be multiplied by both coverages. The adsorbate's atoms vibrate harmonically on a rigid slab, with imaginary modes and those under 50 cm⁻¹ raised to that, which understates the entropy of what is loosely bound. They leave out the layer's own vibrations and the entropy of its arrangements. The products apart have no energy here, so no rise to them is counted.", "°C": [200, 300, 400], "forward": {"rev-vdW-DF2_zero_point_change_to_the_top_eV": -0.02, "rev-vdW-DF2_prefactor_over_the_top_at_300_°C_per_s": "1.6e+13", "log10_rate_constant_per_s": {"rev-vdW-DF2": [7.8, 8.8, 9.4], "r²SCAN+rVV10": [6.8, 8.0, 8.8], "optB88-vdW": [9.5, 10.2, 10.6], "RPBE": [9.8, 10.4, 10.9], "range": [3.0, 2.4, 2.1], "range_without_RPBE": [2.7, 2.2, 1.8]}}, "from_the_gas": {"about": "Of an ideal gas that is trapped at every collision, and then either leaves or takes this step, on 15 sites a nm². It assumes a free way to where the path begins, which may be a ready hole in the layer, so the real chance may be orders of magnitude lower.", "collisions_per_site_and_s_at_10_Pa": [5800.0, 5300.0, 4900.0], "log10_chance_per_collision_if_the_way_in_is_free": {"rev-vdW-DF2": [0.0, 0.0, 0.0], "r²SCAN+rVV10": [0.0, 0.0, 0.0], "optB88-vdW": [0.0, 0.0, 0.0], "RPBE": [0.0, -0.2, -0.7], "range": [0.0, 0.2, 0.7], "range_without_RPBE": [0.0, 0.0, 0.0]}}}, "in_rev-vdW-DF2": {"apart": {"RhCl(CO)2*": "Rh to 3 Rh; C to 1 Rh; Cl to 1 Rh"}, "along_the_path": {"before": {"eV_against_the_top_on_the_structures_mesh": -0.26, "parting_Rh1–Cl6_Å": 2.43, "bonded": "Rh to 3 Rh; C to 1 Rh; Cl to 1 Rh"}, "top": {"eV_against_the_top_on_the_structures_mesh": 0.0, "parting_Rh1–Cl6_Å": 2.87, "bonded": "Rh to 3 Rh; C to 1 Rh; Cl to 2 Rh"}, "after": {"eV_against_the_top_on_the_structures_mesh": -0.1, "parting_Rh1–Cl6_Å": 3.78, "bonded": "Rh to 3 Rh; C to 1 Rh; Cl to 3 Rh"}}, "at_the_top": {"bonds_to_the_slab_Å": {"Rh1–Rh(s)": [2.63, 2.68, 2.79], "C2–Rh(s)": [1.99], "Cl6–Rh(s)": [2.38, 2.7]}, "own_bonds_Å": {"Rh1–C2": 1.94, "C2–O3": 1.19, "Rh1–C4": 1.89, "C4–O5": 1.15}, "bader_charge_e": -0.57, "bader_charges_e": {"Rh1": 0.32, "C2": 0.8, "O3": -1.12, "C4": 0.97, "O5": -1.1, "Cl6": -0.45}, "work_function_eV": {"the_layer_alone": 4.39, "with_it": 5.25}, "wavenumbers_cm-1": "47i 41 56 60 73 87 115 139 221 234 328 389 420 439 445 541 1724 1993", "to_the_nearest_spectators_Å": ["Rh1–H(l) 2.66", "Cl6–H(l) 2.68", "Cl6–H(l) 2.78"], "structure_Å": "Rh1 0.00 0.00 2.09; C2 0.13 1.94 2.01; O3 0.31 2.83 2.78; C4 0.74 -0.10 3.82; O5 1.22 -0.11 4.87; Cl6 0.96 -2.71 2.02; Rh(s) -1.43 -0.45 -0.13; Rh(s) -0.05 1.87 0.03; Rh(s) 1.30 -0.43 -0.16; Rh(s) -0.07 -2.77 -0.12; Rh(s) 2.61 -2.74 -0.12; H(l) -2.65 -0.15 2.28; H(l) -1.64 -3.26 2.38; H(l) 1.77 -5.36 1.96"}}, "doubts": ["The barrier to getting through the layer from the gas has no estimate here, and may be what limits this step."], "run_times": ["a search for a fragment's layers with the learned potential PET-MAD (120 atoms): 3,478 s on 16 vCPUs (AMD EPYC).", "anneals by molecular dynamics, and relaxations with a learned potential, and not DFT (88 atoms): 118 s on one shared H100.", "relaxations with a learned potential, and not DFT (88 atoms): 1 s on one shared H100.", "rev-vdW-DF2 relaxation of a slab in our DFT code, 5 runs (88 atoms): 44 to 276 s each on 16 vCPUs (AMD EPYC).", "rev-vdW-DF2 single point on a slab in our DFT code, with a search for lower electronic states, 4 runs (88 to 94 atoms): 37 to 1,181 s each on 16 vCPUs (AMD EPYC, Intel Xeon).", "a search for a fragment's poses with the learned potential PET-MAD (70 atoms): 605 s on 16 vCPUs (AMD EPYC).", "a search for a step's saddles with the learned potential PET-MAD, 2 runs (70 to 94 atoms): 454 to 1,766 s each on 16 vCPUs (AMD EPYC, Intel Xeon).", "a search for a fragment's poses among spectators with the learned potential PET-MAD (94 atoms): 643 s on 16 vCPUs (Intel Xeon).", "rev-vdW-DF2 search for a saddle and its ends in our DFT code, with the learned potential PET-MAD choosing the steps (94 atoms): 982 s on 16 vCPUs (AMD EPYC).", "r²SCAN+rVV10 single point on a slab in our DFT code, with a search for lower electronic states, 2 runs (88 to 94 atoms): 296 to 336 s each on 16 vCPUs (AMD EPYC, Intel Xeon).", "optB88-vdW single point on a slab in our DFT code, with a search for lower electronic states, 2 runs (88 to 94 atoms): 49 to 85 s each on 16 vCPUs (Intel Xeon).", "RPBE single point on a slab in our DFT code, with a search for lower electronic states, 2 runs (88 to 94 atoms): 46 to 135 s each on 16 vCPUs (AMD EPYC, Intel Xeon).", "rev-vdW-DF2 force constants of an adsorbate by finite differences in our DFT code (94 atoms): 576 s on 16 vCPUs (AMD EPYC)."]}